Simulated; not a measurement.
{"formula": "SnSiS3", "space_group": "P2_1/c", "property": "surface energy and band edges", "of": {"face": "(1 0 0)", "termination": "half a plane of S, with Si at 1.32 Å beneath it as cut"}, "method": {"name": "r²SCAN+rVV10 on a slab, with HSE06 for the band edges that are marked so", "program": "dft", "known_error": "In our tests on ten faces, ionisation energies were on average 0.4 eV off in HSE06 and 0.8 in r²SCAN, and up to 1.1 and 1.7 too low (MgO), and seven faces' affinities 0.3 and 0.4 eV off on average, and up to 0.9 and 1.2; the surface energy is untested."}, "notes": ["Layers, chains or molecules can stay where the learned potential left them, with forces under the limit, so the outer atoms' moves are unsure.", "The cut leaves half of one plane on each side, and a face that ends in a whole plane can have very different values.", "The cut breaks no bond between nearest neighbours.", "The slab is bare and stoichiometric. A learned potential (PET-OMat) chose its cut and starting positions, from which r²SCAN+rVV10 relaxed it, with its middle held. A reconstruction may have been missed.", "The values leave out spin–orbit coupling.", "The remaining notes are on the crystal's structure and ground state.", "The gap in r²SCAN+rVV10 is typically 20 to 30% too narrow, by our tests."], "values": {"surface_energy_J_per_m2": 0.16, "cleavage_energy_meV_per_A2": 19.6, "ionisation_energy_eV": 5.81, "electron_affinity_eV": 3.78, "ionisation_energy_hse06_eV": 6.03, "electron_affinity_hse06_eV": 3.54, "gap_at_face_eV": 2.03, "tensile_surface_stress_averaged_over_directions_N_per_m": 0.0, "outer_atoms_move_out_from_slab_middle_A": {"S": 0.06}}, "structure": {"cell": {"a": 7.249, "b": 10.421, "c": 6.641, "beta": 105.9}, "sites": [["Sn", "4e", 0.134, 0.0671, 0.2861], ["Si", "4e", 0.3073, 0.7156, 0.4839], ["S", "4e", 0.0551, 0.6739, 0.9043], ["S", "4e", 0.2233, 0.5215, 0.4229], ["S", "4e", 0.4967, 0.7295, 0.7979]], "relaxed_in": "r²SCAN+rVV10", "starting_structure": "a calculated one from the Alexandria database", "slab": {"atoms": 60, "thickness_A": 20.9, "surface_cell": {"a": 6.64, "b": 10.42, "gamma": 90.0}}}, "ground_state": {"method": "r²SCAN+rVV10", "program": "dft", "energy_above_hull_meV_per_atom": 0, "magnetic_order": "none"}, "run_times": {"this_property": ["The learned potential PET-OMat, first guess at the structure, which DFT may not use (20 atoms): 9 s on 4 vCPUs (AMD EPYC).", "The learned potential PET-OMat, screening and relaxations of candidate slabs, 3 runs (at most 128 atoms): from 82 s (1 face) to 8.2 min (16 faces) on 16 vCPUs (AMD EPYC), summing to 11 min.", "r²SCAN+rVV10 relaxation in a fixed cell, 10 runs (cell with vacuum): from 24 s (40 atoms, 6 k-points, 6 steps) to 66 s (60 atoms, 6 k-points, 8 steps) on 16 vCPUs (AMD EPYC), summing to 7.0 min.", "r²SCAN+rVV10 single point, 17 runs: from 6 s (20 atoms, 36 k-points) to 36 s (60 atoms, 8 k-points, cell with vacuum) on 16 vCPUs (AMD EPYC), summing to 4.9 min.", "r²SCAN+rVV10 single point (20 atoms, 32 k-points): 17 s on 4 vCPUs (AMD EPYC).", "r²SCAN+rVV10 single point with band energies, 5 runs (60 atoms, cell with vacuum): from 46 s (12 k-points, bands at 20 k-points) to 74 s (8 k-points, bands at 17 k-points) on 16 vCPUs (AMD EPYC), summing to 4.7 min.", "r²SCAN+rVV10 single point with band energies, 2 runs (20 atoms, bands at 1 k-point): 13 s (20 k-points) and 14 s (24 k-points) on 4 vCPUs (AMD EPYC).", "HSE06 single point with band energies (20 atoms, 24 k-points, bands at 2 k-points): 29 s on 32 vCPUs (AMD EPYC).", "HSE06 single point, 5 runs (40 atoms, cell with vacuum): from 37 s (2 k-points) to 61 s (4 k-points) on 16 vCPUs (AMD EPYC), summing to 3.7 min.", "Together these used 8.7 vCPU-hours.", "These runs were for 5 cuts of its faces together."]}}